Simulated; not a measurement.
{"material": "LuRh", "space_group": "Pm-3m (221)", "method": "Plane-wave PAW DFT in our DFT code, on a perfect, fully ordered crystal, which may really be disordered, or stable only at another pressure or temperature. The main method, r²SCAN, relaxed it at 0 K within its space group, and searched its primitive cell for a lower electronic or magnetic state. Its Fermi surface is in r²SCAN, PBEsol, LAK (the meta-GGA of Lebeda, Aschebrock and Kümmel), HSE06 and r²SCAN with spin–orbit coupling, all from that structure and any moments, with no further search. Spin–orbit coupling is left out unless it's named. The interpolated bands were cut into sheets at a row of energies, for a thermal mean at 295 K, and Chambers's formula was summed over the electrons' semiclassical orbits on them, without magnetic breakdown. Except in any section on phonons, the scattering isn't calculated. Every state is assumed to have either the same mean free path λ or the same relaxation time, whose size then cancels from the weak-field Hall coefficient. In r²SCAN, PBEsol, LAK and r²SCAN with spin–orbit coupling the sheets are the program's coarser ones, since the run with the usual ones failed. The Hall tensors for assumed scattering in r²SCAN, PBEsol, LAK and r²SCAN with spin–orbit coupling, at 295 K, and any bands' parts of them, come instead from further runs, in which our own code summed the weak-field limit of Chambers's formula over the sheets' triangles, with no orbits. Those sheets were cut at the usual accuracy, though in LAK and r²SCAN with spin–orbit coupling without the program's optional refinement.", "definitions": "The Hall tensor R is that of E = (R B) × J, and is negative for electrons. Its mean is a third of its trace. The Hall density is 1/|eR|, from that mean, and counts the carriers only for a single round pocket. ρλ is the resistivity times an equal path, and its mean is that of the mean conductivity. The Hall mobility is the size of the mean R over the mean resistivity, so in an anisotropic metal it mixes directions. It's left out where the anisotropy is extreme, or puts it above the mobility for every choice of axes. The ballistic conductance is per area of the named plane. x lies along a, y in the plane of a and b, and z at right angles to both.", "tests": "Our tests, as shares of a Hall tensor's largest component (or of 0.5e-10 m³/C, if that is more), for assumed scattering: in the main method, finer meshes and sheets moved about 4,000 metals' tensors at 0 K by a median 0.3%, about one in 100 by over 10%, and the worst by 56%. Our own sum over the triangles stands in for the orbits where the usual sheets failed, where ρλ differs over tenfold between directions, or where the tensors at 0 and 295 K lie very far apart. In PBEsol, VASP with BoltzTraP2 repeated 131 cells of up to 8 atoms within a median 2.5% for equal paths and 5% for equal times, though a tenth were over about 20% off, and the worst 73%. The finer settings moved the mean transverse magnetoresistance at 100 T nm by a median 0.3% of itself and up to 20%, where it's over 0.001%. HSE06's k-mesh is twice as coarse as the others', and neither it nor the phonons' meshes were tested.", "lab_check": "Our Hall coefficients missed their lab check, which was fixed beforehand for equal paths. In 15 nonmagnetic compounds at room temperature, two of them silicides and none an aluminide, the main method's differed from the measured ones by a median 59%, with one sign wrong, and 5 of 14 elements' signs were wrong too. For equal times the compounds' differed by 57%, with no sign wrong. With the phonons' own scattering they differed by 39%, with no sign wrong, in the 14 that gave a value. Most of the measurements are of films or were read off figures, and three doubtful ones were left out. Other studies of three of our worst misses, which we looked for only afterwards, differ from those used by up to tenfold and lie nearer to ours, so these figures may overstate our errors up to twofold.", "series": ["Crystals in Pm-3m with 1 Rh and 1 X in the primitive cell: Hall coefficients", "Crystals in Pm-3m with 1 Lu and 1 X in the primitive cell: Hall coefficients"], "doubts": ["Some of these results are doubtful; see the notes after them."], "with_the_phonons'_scattering": {"method": "The linearised Boltzmann equation was solved at 295 K, at each functional's own 0 K lattice and without spin–orbit coupling, with harmonic phonons and their couplings from density-functional perturbation theory. It leaves out thermal expansion, anharmonicity, defects and all other scattering. The mean free path is ρλ over the resistivity, averaged over three axes.", "doubts": ["Some of these results are doubtful; see the notes after them."], "by_method": {"r²SCAN": {"Hall_coefficient_1e-10_m3_C": 1.05, "resistivity_uohm_cm": 3.38, "mean_free_path_nm": 44.2, "Hall_mobility_cm2_V_s": 31.0, "cell_lengths_A": [3.333, 3.333, 3.333]}, "PBEsol": {"Hall_coefficient_1e-10_m3_C": 1.07, "resistivity_uohm_cm": 3.83, "mean_free_path_nm": 37.9, "Hall_mobility_cm2_V_s": 28.0, "cell_lengths_A": [3.309, 3.309, 3.309]}, "RPBE": {"Hall_coefficient_1e-10_m3_C": 0.402, "resistivity_uohm_cm": 3.87, "mean_free_path_nm": 38.5, "Hall_mobility_cm2_V_s": 10.0, "cell_lengths_A": [3.393, 3.393, 3.393]}}, "the_resistivity's_lab_check": "This method missed its lab check. At room temperature the main method differed from the measured phonon-limited resistivities of 10 compounds by a factor of 1.6 on average (7 too low). Studies of one compound can differ by 70%. It differed from 16 less certain values, most of which include defects' resistance, by a factor of 1.9 on average (15 too low).", "notes_on_the_results": {"doubts": ["In r²SCAN, PBEsol and RPBE the resistivity hadn't converged with the scattering's mesh."]}}, "Hall_coefficient_at_295_K_for_assumed_scattering_1e-10_m3_C": {"r²SCAN": {"equal_mean_free_paths": 0.005, "equal_relaxation_times": 2.21}, "PBEsol": {"equal_mean_free_paths": -0.467, "equal_relaxation_times": 1.6}, "LAK": {"equal_mean_free_paths": 0.593, "equal_relaxation_times": 3.25}, "HSE06": {"equal_mean_free_paths": 0.521, "equal_relaxation_times": 2.96}, "r²SCAN with spin–orbit coupling": {"equal_mean_free_paths": 0.339, "equal_relaxation_times": 0.545}}, "its_mean_for_equal_paths": {"sign": "The methods disagree on its sign.", "range_across_methods_1e-10_m3_C": 1.06, "as_percent_of_their_mean_size": 280.0, "equal_times_give_the_opposite_sign_in": ["PBEsol"]}, "from_that_mean": {"LAK": {"sign": "as of holes", "Hall_density_1e22_per_cm3": 10.5, "Hall_density_per_atom": 1.95, "Hall_mobility_for_each_nm_of_path_cm2_V_s": 0.368}, "HSE06": {"sign": "as of holes", "Hall_density_1e22_per_cm3": 12.0, "Hall_density_per_atom": 2.22, "Hall_mobility_for_each_nm_of_path_cm2_V_s": 0.32}, "r²SCAN with spin–orbit coupling": {"sign": "as of holes", "Hall_density_1e22_per_cm3": 18.4, "Hall_density_per_atom": 3.41, "Hall_mobility_for_each_nm_of_path_cm2_V_s": 0.199}}, "by_band_in_r²SCAN_for_equal_paths": {"about": "The bands near the Fermi level, upwards in energy, but for those with next to no part. Two that a screw axis sticks together on a face of the zone count as one.", "bands": [{"percent_of_the_conductivity": 49.9, "part_of_the_mean_Hall_coefficient_1e-10_m3_C": 3.39}, {"percent_of_the_conductivity": 44.9, "part_of_the_mean_Hall_coefficient_1e-10_m3_C": -2.8}, {"percent_of_the_conductivity": 5.2, "part_of_the_mean_Hall_coefficient_1e-10_m3_C": -0.587}]}, "magnetoresistance": {"about": "The rise of the resistivity in a field, in % and to no finer than 0.001, for equal paths. It depends only on the field times the path. A mean is over fields and currents along x, y and z. These values have no lab check.", "transverse_mean": {"r²SCAN": {"100 T nm": 3.7, "1000 T nm": 67.0}, "PBEsol": {"100 T nm": 3.7, "1000 T nm": 68.0}, "LAK": {"100 T nm": 3.5, "1000 T nm": 66.0}, "HSE06": {"100 T nm": 3.4, "1000 T nm": 64.0}, "r²SCAN with spin–orbit coupling": {"100 T nm": 3.1, "1000 T nm": 65.0}}, "longitudinal_mean": {"r²SCAN": {"100 T nm": 0.31, "1000 T nm": 3.7}, "PBEsol": {"100 T nm": 0.34, "1000 T nm": 3.9}, "LAK": {"100 T nm": 0.3, "1000 T nm": 3.6}, "HSE06": {"100 T nm": 0.29, "1000 T nm": 3.8}, "r²SCAN with spin–orbit coupling": {"100 T nm": 0.31, "1000 T nm": 3.8}}}, "Fermi_surface": {"r²SCAN": {"rho_lambda_1e-16_ohm_m2": 15.0, "mean_speed_1e5_m_s": 7.55, "ballistic_conductance_1e15_S_m2": {"(001)": 0.47, "(110)": 0.506, "(111)": 0.522}}, "PBEsol": {"rho_lambda_1e-16_ohm_m2": 14.7, "mean_speed_1e5_m_s": 6.85, "ballistic_conductance_1e15_S_m2": {"(001)": 0.479, "(110)": 0.517, "(111)": 0.532}}, "LAK": {"rho_lambda_1e-16_ohm_m2": 16.1, "mean_speed_1e5_m_s": 8.05, "ballistic_conductance_1e15_S_m2": {"(001)": 0.443, "(110)": 0.472, "(111)": 0.482}}, "HSE06": {"rho_lambda_1e-16_ohm_m2": 16.3, "mean_speed_1e5_m_s": 9.38, "ballistic_conductance_1e15_S_m2": {"(001)": 0.443, "(110)": 0.469, "(111)": 0.475}}, "r²SCAN with spin–orbit coupling": {"rho_lambda_1e-16_ohm_m2": 17.0, "mean_speed_1e5_m_s": 7.02, "ballistic_conductance_1e15_S_m2": {"(001)": 0.422, "(110)": 0.447, "(111)": 0.454}}}, "at_0_K": {"Hall_coefficient_1e-10_m3_C": {"r²SCAN": {"equal_mean_free_paths": 0.159, "equal_relaxation_times": 2.5}}, "largest_change_of_a_component_with_finer_meshes_and_sheets_in_r²SCAN": {"equal_mean_free_paths": {"1e-10_m3_C": 0.004, "percent_of_the_largest_component": 2.3}, "equal_relaxation_times": {"1e-10_m3_C": 0.015, "percent_of_the_largest_component": 0.6}}}, "copper_calculated_likewise": {"Hall_coefficient_at_295_K_1e-10_m3_C": {"with_the_phonons'_scattering": {"r²SCAN": -0.399, "PBEsol": -0.389, "RPBE": -0.477}, "equal_mean_free_paths": {"r²SCAN": -0.357, "PBEsol": -0.358, "LAK": -0.35, "HSE06": -0.375}, "equal_relaxation_times": {"r²SCAN": -0.452, "PBEsol": -0.453, "LAK": -0.444, "HSE06": -0.472}}, "transverse_magnetoresistance_at_100_T_nm_percent": {"r²SCAN": 0.027, "PBEsol": 0.027, "LAK": 0.027, "HSE06": 0.028}}, "structure_in_r²SCAN": {"conventional_cell": {"lengths_A": [3.333, 3.333, 3.333], "angles_deg": [90.0, 90.0, 90.0]}, "primitive_vectors_A": [[3.333, 0.0, 0.0], [0.0, 3.333, 0.0], [0.0, 0.0, 3.333]], "fractional_sites": [["Lu", 0.0, 0.0, 0.0], ["Rh", 0.5, 0.5, 0.5]]}, "notes_on_the_results": {"doubts": ["In r²SCAN its bands' parts of the mean Hall coefficient for equal paths nearly cancel, so unequal scattering could change even its sign.", "In PBEsol the Hall tensor's terms change sharply with energy, which our row of energies may not resolve, so at 295 K it may be 10% off or more."]}, "run_times": ["r²SCAN relaxation of the crystal, with a search for lower electronic states, in our DFT code (2 atoms): 17 s on 32 vCPUs (AMD EPYC).", "r²SCAN Fermi sheets at 295 K, with their orbits in a magnetic field, in our DFT code, in which at least one calculation stopped for want of memory: 24 s on 16 vCPUs (AMD EPYC).", "r²SCAN Fermi sheets at 295 K, with their orbits in a magnetic field, in our DFT code (2 atoms): 22 s on 16 vCPUs (AMD EPYC).", "r²SCAN Fermi sheets at 0 K, with their orbits in a magnetic field, in our DFT code, 2 runs (2 atoms): 33 to 44 s each on 16 vCPUs (AMD EPYC 9755, Intel Xeon).", "PBEsol Fermi sheets at 295 K, with their orbits in a magnetic field, in our DFT code, in which at least one calculation stopped for want of memory: 21 s on 16 vCPUs (AMD EPYC 9R45).", "PBEsol Fermi sheets at 295 K, with their orbits in a magnetic field, in our DFT code (2 atoms): 17 s on 16 vCPUs (AMD EPYC).", "LAK Fermi sheets at 295 K, with their orbits in a magnetic field, in our DFT code, in which at least one calculation stopped for want of memory: 83 s on 16 vCPUs (Intel Xeon).", "LAK Fermi sheets at 295 K, with their orbits in a magnetic field, in our DFT code (2 atoms): 22 s on 16 vCPUs (Intel Xeon).", "HSE06 Fermi sheets at 295 K, with their orbits in a magnetic field, in our DFT code (2 atoms): 99 s on 16 vCPUs (AMD EPYC).", "r²SCAN with spin–orbit coupling Fermi sheets at 295 K, with their orbits in a magnetic field, in our DFT code, in which at least one calculation stopped for want of memory: 36 s on 16 vCPUs (AMD EPYC).", "r²SCAN with spin–orbit coupling Fermi sheets at 295 K, with their orbits in a magnetic field, in our DFT code (2 atoms): 52 s on 16 vCPUs (Intel Xeon).", "r²SCAN phonons and their Hall coefficient, in our DFT code (2 atoms): 331 s on 32 vCPUs (Intel Xeon).", "PBEsol relaxation of the crystal, with a search for lower electronic states, in our DFT code (2 atoms): 12 s on 32 vCPUs (AMD EPYC).", "PBEsol phonons and their Hall coefficient, in our DFT code (2 atoms): 492 s on 32 vCPUs (Intel Xeon).", "RPBE relaxation of the crystal, with a search for lower electronic states, in our DFT code (2 atoms): 14 s on 32 vCPUs (AMD EPYC).", "RPBE phonons and their Hall coefficient, in our DFT code (2 atoms): 726 s on 32 vCPUs (Intel Xeon).", "r²SCAN Fermi sheets at 295 K, for the sum over their triangles, in our DFT code (2 atoms): 104 s on 16 vCPUs (Intel Xeon 6975P-C).", "PBEsol Fermi sheets at 295 K, for the sum over their triangles, in our DFT code, 2 runs (2 atoms): 33 to 168 s each on 16 vCPUs (Intel Xeon).", "LAK Fermi sheets at 295 K, for the sum over their triangles, in our DFT code (2 atoms): 9 s on 16 vCPUs (AMD EPYC).", "r²SCAN with spin–orbit coupling Fermi sheets at 295 K, for the sum over their triangles, in our DFT code (2 atoms): 18 s on 16 vCPUs (Intel Xeon)."]}